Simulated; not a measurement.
{"formula": "BaSr2CaRh", "space_group": "P4/mmm", "property": "optical response and colour of a metal", "method": {"name": "r²SCAN", "program": "dft", "known_error": "In our tests on 21 metals, its reflectance near 633 nm missed the measured one by 4 percentage points in the median, but by 19 to 28 in copper, TiN and AuAl₂, and in an earlier test by 38 in VN."}, "notes": ["The spectrum is that of independent particles, without local fields or spin–orbit coupling. The free electrons' damping isn't calculated, but taken as 0.1 eV. The transitions between bands are smeared by 0.1 eV, and their lifetimes, which would smooth peaks and dips, are left out.", "A reflectance is a flat surface's at normal incidence, and the colour is that of its mirror reflection in daylight. They and ε are means over polarisations. The film is free-standing and has that mean ε, and the sunlight is AM1.5G. The sphere is far smaller than the wavelength, and a value for a range is a mean over photon energy. The dip is the lowest clear local minimum from 390 to 750 nm, and its place is only rough.", "These are the figures of the magnetic order that is given, and can change much with that order. The plasma energy and colour can be far off if the moments are false.", "The lowest plasmon is taken as the first energy at which ε₁ rises through zero with an ε₂ under 2, or under 5 if that zero is sharp. The strongest peak of energy loss can lie far higher.", "The remaining notes are on the crystal's structure and ground state.", "r²SCAN can give a metal moments that are too large, or that the real one lacks, and can choose the wrong order."], "caution": "The crystal's structure or ground state is in some doubt; see the notes after the results.", "values": {"unscreened_plasma_energy_of_free_electrons_eV": 2.5, "least_unscreened_plasma_energy_over_polarisations_eV": 2.44, "polarisation_of_plasmon_and_onset": "none, as they are those of the mean ε", "lowest_plasmon_eV": 5.48, "interband_onset_eV": null, "reflectance_percent": {"450 nm": 55, "550 nm": 46, "633 nm": 46, "650 nm": 46}, "permittivity_at_633_nm": {"ε1": -1.1, "ε2": 11}, "dip_in_reflectance": {"wavelength_nm": 630, "reflectance_percent": 46}, "interband_ε2": {"0.5 eV": 40, "0.75 eV": 27, "1 eV": 19, "1.25 eV": 17, "1.5 eV": 12, "2 eV": 11, "3 eV": 5.5, "5 eV": 1.9}, "plasmonic_quality_−ε1/ε2_at_633_nm": 0.1, "colour_CIELAB": {"L*": 74, "a*": 2, "b*": -7, "C*": 7}, "sunlight_absorbed_by_an_opaque_piece_percent": 48, "daylight_through_a_10_nm_film_percent": 40, "width_of_hyperbolic_range_eV": 0.0, "absorption_of_a_small_sphere_in_water_um2_per_um3": {"400 to 700 nm": 31, "700 to 1350 nm": 10}, "mean_interband_ε2_from_800_to_2500_nm": 22}, "structure": {"cell": {"a": 6.008, "c": 5.765}, "sites": [["Ba", "1a", 0, 0, 0], ["Sr", "2e", 0, 0.5, 0.5], ["Ca", "1c", 0.5, 0.5, 0], ["Rh", "1d", 0.5, 0.5, 0.5]], "relaxed_in": "r²SCAN", "starting_structure": "a calculated one from the Alexandria database"}, "ground_state": {"method": "r²SCAN", "program": "dft", "energy_above_hull_meV_per_atom": 61, "magnetic_order": "ferromagnetic", "kind_of_order_is_decided_in_this_method": false}, "notes_on_the_results": {"notes": ["The free electrons' plasma energy is 2.50 eV (2.4 across c and 2.6 along c). With the transitions between bands, the lowest plasmon lies at 5.48 eV, where the mean ε₁ rises through zero and ε₂, with the free electrons' part, is 1.6. By axis, the lowest plasmons are: 5.34 eV (a zero at 1.05 eV is too damped) across c and 5.63 eV along c.", "Up to 8 eV, the mean ε₂ of the transitions between bands has a local peak of 2.1 at 6.3 eV. It is already over 1 at 0.3 eV, the lowest energy that is looked at, so no onset is given. A clear window, in which it stays under 1 just above the plasmon, is looked for only where the plasmon lies under 5 eV.", "At 633 nm, depending on the polarisation, it reflects 47% across c and 43% along c, a contrast of 5 points by the unrounded values.", "Between 0.5 and 5 eV, a small sphere of it in water absorbs with its most prominent peak at 3.89 eV, where its cross-section for each volume is 146 μm² per μm³ and ε is −2.4 + 2.2i for the polarisation that absorbs most. The sphere's plasmon needs ε₁ near −3.5 and a small ε₂.", "From 6.88 eV to 7.28 eV, ε₁ is negative for one polarisation and positive for another, and that is the widest of several such stretches. But to count as hyperbolic it has to be larger in size than ε₂ in both, and no such range is 0.05 eV wide. Within that stretch it comes nearest at 7.08 eV, where ε is 0.23 + 1.8i across c and −0.65 + 1.9i along c.", "The remaining notes are on the crystal's structure and ground state.", "The magnetic order is undecided, since the lowest states are too close to rank with confidence."]}, "run_times": {"this_property": ["r²SCAN single point with independent-particle optics (5 atoms, 512 k-points, 110 bands, k·p interpolation between the k-points, spin-polarised): 1.9 min on 4 vCPUs (AMD EPYC)."]}}